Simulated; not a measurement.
{"formula": "LaAu2As2", "space_group": "Cmcm", "property": "band gap", "method": {"name": "HSE06, without phonons or spin–orbit coupling, but for the values that name the coupling", "program": "dft", "known_error": "In our tests HSE06 closed several narrow gaps, of up to 0.3 eV, and an optical one of 0.75 eV. A zero can also be false where the real crystal has a lower symmetry."}, "structure": {"cell": {"a": 4.152, "b": 25.141, "c": 4.123}, "sites": [["La", "4c", 0, 0.154, 0.25], ["Au", "4c", 0, 0.5403, 0.25], ["Au", "4c", 0, 0.9562, 0.25], ["As", "4c", 0, 0.3874, 0.25], ["As", "4c", 0, 0.7502, 0.25]], "relaxed_in": "r²SCAN", "starting_structure": "a calculated one from the Alexandria database"}, "values": {"band_gap_eV": 0.0, "band_gap_with_spin_orbit_eV": 0.0}, "ground_state": {"method": "r²SCAN", "program": "dft", "energy_above_hull_meV_per_atom": 41, "band_gap_eV": 0.0, "band_gap_with_spin_orbit_eV": 0.0, "magnetic_order": "none"}, "notes_on_the_results": {"notes": ["When HSE06 is made self-consistent with spin–orbit coupling, there is still no gap."]}, "run_times": {"this_property": ["HSE06 single point with band energies (10 atoms, 100 k-points, bands at 11 k-points): 37 s on 16 vCPUs (AMD EPYC).", "r²SCAN+SOC single point with band energies (10 atoms, 120 k-points, with a search for the band edges over many further k-points): 44 s on 16 vCPUs (AMD EPYC).", "HSE06+SOC single point with band energies (10 atoms, 100 k-points, bands at 3 k-points): 3.9 min on 32 vCPUs (AMD EPYC).", "Together these used 2.4 vCPU-hours."]}}